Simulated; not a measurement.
{"formula": "Y4Sb2PSe", "space_group": "P2/m", "property": "optical response and colour of a metal", "method": {"name": "r²SCAN+rVV10", "program": "dft", "known_error": "In our tests on 21 metals, its reflectance near 633 nm missed the measured one by 4 percentage points in the median, but by 19 to 28 in copper, TiN and AuAl₂, and in an earlier test by 38 in VN."}, "notes": ["The spectrum is that of independent particles, without local fields or spin–orbit coupling. The free electrons' damping isn't calculated, but taken as 0.1 eV. The transitions between bands are smeared by 0.1 eV, and their lifetimes, which would smooth peaks and dips, are left out.", "A reflectance is a flat surface's at normal incidence, and the colour is that of its mirror reflection in daylight. They and ε are means over polarisations. The film is free-standing and has that mean ε, and the sunlight is AM1.5G. The sphere is far smaller than the wavelength, and a value for a range is a mean over photon energy.", "The lowest plasmon is taken as the first energy at which ε₁ rises through zero with an ε₂ under 2, or under 5 if that zero is sharp. The strongest peak of energy loss can lie far higher."], "structure": {"cell": {"a": 7.274, "b": 4.195, "c": 7.289, "beta": 109.33}, "sites": [["Y", "2m", 0.2362, 0, 0.7311], ["Y", "2n", 0.2456, 0.5, 0.2637], ["Sb", "1a", 0, 0, 0], ["Sb", "1e", 0.5, 0.5, 0], ["P", "1f", 0, 0.5, 0.5], ["Se", "1g", 0.5, 0, 0.5]], "relaxed_in": "r²SCAN+rVV10", "starting_structure": "a calculated one from the Alexandria database"}, "values": {"unscreened_plasma_energy_of_free_electrons_eV": 3.64, "least_unscreened_plasma_energy_over_polarisations_eV": 3.59, "polarisation_of_plasmon_and_onset": "none, as they are those of the mean ε", "lowest_plasmon_eV": 0.95, "interband_onset_eV": null, "width_of_clear_window_above_plasmon_eV": 0.0, "reflectance_percent": {"450 nm": 34, "550 nm": 33, "633 nm": 34, "650 nm": 34}, "permittivity_at_633_nm": {"ε1": 8.0, "ε2": 8.2}, "interband_ε2": {"0.5 eV": 1.8, "0.75 eV": 0.48, "1 eV": 1.7, "1.25 eV": 4.6, "1.5 eV": 6.1, "2 eV": 8.1, "3 eV": 10, "5 eV": 8.5}, "colour_CIELAB": {"L*": 64, "a*": 2, "b*": -2, "C*": 2}, "sunlight_absorbed_by_an_opaque_piece_percent": 63, "daylight_through_a_10_nm_film_percent": 44, "width_of_hyperbolic_range_eV": 0.0, "absorption_of_a_small_sphere_in_water_um2_per_um3": {"400 to 700 nm": 11, "700 to 1350 nm": 7.1}, "mean_interband_ε2_from_800_to_2500_nm": 2.8}, "ground_state": {"method": "r²SCAN+rVV10", "program": "dft", "energy_above_hull_meV_per_atom": 43, "magnetic_order": "none"}, "notes_on_the_results": {"notes": ["The free electrons' plasma energy is 3.64 eV (3.7 along b, 3.7 perpendicular to the bc plane and 3.6 along c). With the transitions between bands, the lowest plasmon lies at 0.95 eV, where the mean ε₁ rises through zero and ε₂, with the free electrons' part, is 2.7. With such a loss a zero counts only if its width is under a fifth of its energy, and this one's width is 0.13 eV, which depends on the assumed damping.", "Up to 8 eV, the mean ε₂ of the transitions between bands has a local peak of 11 at 3.2 eV. It is already over 1 at 0.3 eV, the lowest energy that is looked at, so no onset is given. But it falls under 1 higher up. Counting only energies below 5 eV, it stays there longest from 0.59 eV, and that stretch ends at 0.94 eV. It is over 1 at the plasmon, so no clear window, in which it would stay under 1, opens there.", "At 633 nm, depending on the polarisation, the reflectance runs from 33 to 35%, a contrast of 2 points.", "Between 0.5 and 5 eV, a small sphere of it in water absorbs with its most prominent peak at 0.88 eV, where its cross-section for each volume is 37 μm² per μm³ and ε is −3.6 + 2.1i for the polarisation that absorbs most. The sphere's plasmon needs ε₁ near −3.5 and a small ε₂.", "From 5.47 eV to 5.93 eV, ε₁ is negative for one polarisation and positive for another. But to count as hyperbolic it has to be larger in size than ε₂ in both, and no such range is 0.05 eV wide. Within that stretch it comes nearest at 5.55 eV, where ε is −0.37 + 8.5i perpendicular to the bc plane and 0.38 + 8.7i along b."]}, "run_times": {"this_property": ["r²SCAN+rVV10 single point with independent-particle optics (8 atoms, 288 k-points, 72-point k-mesh for the optics, 127 bands, k·p interpolation between the k-points): 31 s on 16 vCPUs (AMD EPYC)."]}}